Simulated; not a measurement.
{"formula": "Ca2Pd2Sb", "space_group": "C2/c", "property": "Bader charges", "method": {"name": "r²SCAN, with Bader's analysis of the density", "program": "our DFT code", "known_error": "In our tests on over 100 crystals, our DFT code's and VASP's mean charges of an element differed by 0.01 e in the median, and by about 0.3 e at most, in perchlorates, where our DFT code's match a calculation with all the electrons."}, "notes": ["A Bader charge is not an oxidation state: in a salt it's usually smaller, and in an alloy it also counts how the atoms share the space.", "Our own script averages the atoms' charges, and gives any maximum of the density on a bond between two like atoms of a non-metal or metalloid to those atoms.", "Electrons between the atoms, as in an electride, count as an atom's unless the density has a maximum there.", "The values leave out spin–orbit coupling."], "values": {"mean_charges_e": {"Ca": 1.38, "Pd": -1.01, "Sb": -0.74}, "mean_basin_volumes_Å3": {"Ca": 14.2, "Pd": 26.0, "Sb": 32.0}}, "structure": {"cell": {"a": 9.951, "b": 5.66, "c": 8.228, "beta": 103.85}, "sites": [["Ca", "8f", 0.1506, 0.1478, 0.1516], ["Pd", "8f", 0.1309, 0.3744, 0.4918], ["Sb", "4e", 0, 0.6754, 0.25]], "relaxed_in": "r²SCAN", "starting_structure": "a calculated one, made by putting other elements into a structure from the Materials Project or the Crystallography Open Database and relaxing it with the learned potential PET-OMat"}, "ground_state": {"method": "r²SCAN", "program": "our DFT code", "energy_above_hull_meV_per_atom": 34, "magnetic_order": "none"}, "run_times": {"this_property": ["Our DFT code, r²SCAN single point with Bader charges (10 atoms, 405 k-points): 14 s on 16 vCPUs (AMD EPYC)."]}}